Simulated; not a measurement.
{"formula": "TiCr2", "space_group": "P6_3/mmc", "property": "a first look at the mean thermal expansion and, from orthorhombic up, each axis's", "method": {"name": "quasi-harmonic phonons in a learned potential, starting from the crystal as relaxed in r²SCAN", "program": "the learned potential PET-OMAD", "settings": {"potential": "PET-OMAD"}, "run_in": "PET-OMAD", "by_quantity": ["bulk modulus: PET-OMAD, Reuss's bound at 300 K, on a structure that the potential relaxed and DFT didn't", "Grüneisen parameter: PET-OMAD, quasi-harmonic to first order, on a structure that the potential relaxed and DFT didn't, at 300 K", "heat capacity: PET-OMAD, quasi-harmonic to first order, at constant pressure, on a structure that the potential relaxed and DFT didn't, at 300 K", "linear thermal expansion: PET-OMAD, quasi-harmonic to first order, on a structure that the potential relaxed and DFT didn't, at 300 K; a mean over directions"], "in_general": "The potential, not DFT, relaxes the crystal, whose phonons are calculated with it pulled and pushed. Grüneisen's relation gives the expansion, at the volume of 0 K. A potential's phonons can change erratically with strain. Which axis expands most is often wrong. The potential gives the forces and stresses. Our own scripts relax the crystal and take its compliance and force constants by finite differences, phonopy interpolates those, and the scripts sum over the modes.", "caveats": ["The phonons are on a dense mesh, with the crystal pulled and pushed a little. The axes are those of its cell in P6_3/mmc, with a = 4.82 and c = 7.73 Å. The values along them are very unsure: the length of our pulls alone can part two equivalent directions by 10 × 10⁻⁶/K, as it did when hcp Zr was treated as orthorhombic.", "In our test PET-OMAD ranked the axes rightly for only 11 of 22 crystals. It leaves out electrons, spins, defects, melting and other changes of phase, and any anharmonicity beyond the modes' shift with strain.", "This first-order formula was chosen here over the full quasi-harmonic one because it matched measured expansions better, and this crystal may have been among those compared."]}, "notes": ["Thermal expansion, quasi-harmonic to first order, in the learned potential PET-OMAD, which learned PBEsol. The potential itself relaxed the crystal, to 12.98 Å³ per atom, and every value here is for that structure, which DFT didn't relax. The phonons are on a dense mesh, with the crystal pulled and pushed a little. The axes are those of its cell in P6_3/mmc, with a = 4.82 and c = 7.73 Å. The values along them are very unsure: the length of our pulls alone can part two equivalent directions by 10 × 10⁻⁶/K, as it did when hcp Zr was treated as orthorhombic. In our test PET-OMAD ranked the axes rightly for only 11 of 22 crystals. It leaves out electrons, spins, defects, melting and other changes of phase, and any anharmonicity beyond the modes' shift with strain."], "values": {"mean_linear_thermal_expansion_at_300_K_by_a_learned_potential_in_10⁻⁶/K": 7.1, "mean_linear_thermal_expansion_from_300_to_1000_K_by_a_learned_potential_in_10⁻⁶/K": null, "mean_Grüneisen_parameter_at_300_K_by_a_learned_potential": 1.41, "thermal_pressure_coefficient_at_300_K_by_a_learned_potential_in_MPa/K": 4.04, "Reuss_bulk_modulus_at_300_K_by_a_learned_potential_in_GPa": "182.3 (and 195.9 at 0 K without vibrations)", "heat_capacity_at_constant_pressure_at_300_K_by_a_learned_potential_in_J/(K·mol_of_atoms)": 22.7, "thermal_expansion_along_a_at_300_K_by_a_learned_potential_in_10⁻⁶/K": 0.6, "thermal_expansion_along_b_at_300_K_by_a_learned_potential_in_10⁻⁶/K": 0.6, "thermal_expansion_along_c_at_300_K_by_a_learned_potential_in_10⁻⁶/K": 20.2}, "structure": {"cell": {"a": 4.856, "c": 7.784}, "sites": [["Ti", "4f", "1/3", "2/3", 0.0604], ["Cr", "2a", 0, 0, 0], ["Cr", "6h", 0.8301, 0.6602, 0.25]], "relaxed_in": "r²SCAN", "starting_structure": "a measured one from the Crystallography Open Database"}, "notes_on_the_results": {"notes": ["At 300 K the mean linear coefficient is 7.1 × 10⁻⁶/K: 0.6 across c and 20.2 along c. The mean coefficient is 3.4 at 100 K, 6.2 at 200 K, 7.5 at 400 K, 7.7 at 500 K and 7.8 at 700 K. By 1000 K its length along an axis has changed by over 1.7%, beyond which this first-order theory isn't trusted. At face value, and if the crystal stays solid, it gives an average of 7.7 from 300 to 1000 K, which isn't counted as a result. The modes and the stiffness are kept as at 0 K, so a real crystal's coefficient usually rises further when hot.", "At 300 K the coefficient is the mean Grüneisen parameter, 1.41, times the heat capacity, 2.86 J/(K cm³), over three times the bulk modulus, 189.1 GPa by Reuss's bound, all at the volume that zero-point motion gives at 0 K. The first two multiply to the thermal pressure coefficient, by which the pressure rises at fixed volume: 4.04 MPa/K.", "The lowest third of the modes, at 157 cm⁻¹ on average and with 70% of their kinetic energy on Cr, have a Grüneisen parameter of 1.15, and add 2.0 × 10⁻⁶/K to the mean coefficient. For the middle third (228 cm⁻¹, 58% on Cr) those are 1.29 and 2.2, and for the highest (297 cm⁻¹, 72% on Cr) 1.84 and 2.9.", "If the cell were held, the thermal pressure would grow by 3.40 across c and 5.30 along c, in MPa/K. The compliances that turn that into strain, at the volume of 0 K, are S₁₁ + S₁₂ = 4.57, S₁₃ = −2.82 and S₃₃ = 7.42 per TPa.", "Zero-point motion changes the static crystal's volume by +0.41%, and warming to 300 K by a further +0.39%. That takes the bulk modulus from the static crystal's 195.9 GPa to 182.3. The heat capacity at 300 K is 22.5 J/(K·mol of atoms) at constant volume, and 22.7 at constant pressure."]}, "run_times": {"this_calculation": ["The learned potential PET-OMAD, relaxation (12 atoms): 8 s on 4 vCPUs (AMD EPYC).", "The learned potential PET-OMAD, relaxation, and quasi-harmonic phonons in supercells (12-atom unit cell): 85 s on 4 vCPUs (AMD EPYC).", "Together these used 6.2 vCPU-minutes."]}}